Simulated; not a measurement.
{"subject": "Segregation of B as an interstitial to the (011) twin boundary of NiSi (MnP type)", "series": ["Guests as interstitials at the (011) twin boundary of NiSi (MnP type), in which the guest changes", "B as an interstitial at the grain boundaries of NiSi (MnP type), in which the boundary changes"], "method": "Plane-wave PAW r²SCAN, at a cutoff of 480 eV, with no spin–orbit coupling, zero-point energy or entropy. The periodic cell has 160 sites and one guest for every 0.66 nm² of the boundary, 8.3 Å from its images. Its size is fixed, and its second boundary, whose atoms are held, is 14.4 Å away. The learned potential PET-MAD proposed forms at the boundary from 59 starts. r²SCAN relaxed 8 of those forms, mostly the likeliest to be lowest. The perfect crystal, in a cell of 96 sites, was searched likewise. The potential also started the guest on the host's sites, with that atom pushed into a hole or onto the face, and in further holes. Forms that DFT found lower from those are included. Throughout, the perfect crystal included, the guest is an added atom. It may prefer another sort of site, which isn't compared here. A guest beside a vacancy wasn't tried, and a large one may lie lower there. Relaxations ran to 0.015 eV/Å, looser than the program's default, on 6 k-points with a Gaussian smearing of 0.25 eV. Each energy is a single point on 31 k-points, at a smearing of 0.15 eV, with a search for lower electronic states, extrapolated to no smearing. In those the program solves a few k-points and interpolates to the rest, which isn't its default, and the search's trials take a coarser mesh. The other cells' meshes are about as dense. The other methods are such single points on r²SCAN's lowest structures, scaled to their own volume of NiSi: PBEsol (360 eV, lengths × 0.9978) and RPBE (360 eV, lengths × 1.0162). Neighbours are an element's atoms up to 1.25 times as far as its nearest. A segregation energy is a form's energy less that of the guest's lowest form in the perfect crystal, so a negative one means that the boundary binds it. Whether the guest would dissolve or precipitate isn't tested.", "known_errors": "In our tests on 6 cases in conducting compounds, twice the area moved the lowest segregation energy by 0.03 eV on average (3% of the mean size, and at most 0.05 eV), and the change in the work of separation by 0.02 eV on average (2% of the mean size, and at most 0.03 eV). Harder searches on other potentials found a form over 0.05 eV lower, in the bulk or at the boundary, in 1 of 20 random cases, and on the faces in 1 of 20. The wider cells were of NiAl, RuAl and TiN, the searches were in those, ZrN and TaN, and neither had a silicide or an antisite. An added guest in a conducting compound has many forms. ", "lab_check": "Too few measurements could be compared to pass or fail our segregation energies in conducting compounds. Against the only one, a loosely measured free energy in NiAl, r²SCAN bound the guest too strongly, by 438% of the measured size.", "clean_boundary": {"method": "r²SCAN", "crystal": "MnP type", "disorientation_deg": 62.13, "energy_J_m2": 0.279, "excess_volume_A": 0.04, "work_of_separation_J_m2": 3.16, "roomiest_hole_radius_A": 1.95, "roomiest_hole_radius_in_the_bulk_A": 1.93, "repeat_in_coincidence_cells": 1, "found_by": "A search of 854 trials on interatomic potentials, ranked by the learned PET-MAD, varied the grains' slide, the boundary's number of atoms and its repeat, at the crystal's composition. r²SCAN relaxed the lowest candidates, and this is the lowest of those that ended soundly, or the simplest that ties with it."}, "in_the_perfect_crystal": [{"form": "interstitial", "r²SCAN": {"nearest_site_of_the_clean_cell_A": 1.93, "guest_to_neighbours_A": {"Si": [2.1, 2.1, 2.13, 2.14], "Ni": [2.1, 2.22, 2.23, 2.27, 2.27, 2.43]}, "guest_Voronoi_volume_A3": 7.9, "largest_move_of_the_host_A": 0.22, "guest_Bader_charge_e": -1.09}}, {"form": "interstitial, with an atom or more of the host on another's site", "r²SCAN": {"site_without_the_guest": {"neighbours": "6 Si at a mean 2.34 Å and 4 Ni at a mean 2.67 Å", "Voronoi_volume_A3": 11.5}, "guest_to_the_pushed_atom_A": 2.09, "guest_off_that_site_A": 0.62, "guest_to_neighbours_A": {"Si": [2.02, 2.02, 2.12, 2.15], "Ni": [2.09, 2.13]}, "guest_Voronoi_volume_A3": 9.8, "largest_move_of_the_host_but_for_the_pushed_atom_A": 0.28, "guest_Bader_charge_e": -1.66, "above_the_lowest_eV": 0.09}}], "at_the_boundary": [{"form": "interstitial, 1.4 Å from the plane", "such_places_per_nm2": 12.05, "r²SCAN": {"nearest_site_of_the_clean_cell_A": 1.41, "guest_to_neighbours_A": {"Ni": [1.91, 2.0, 2.08], "Si": [2.0, 2.05, 2.18]}, "guest_Voronoi_volume_A3": 9.5, "largest_move_of_the_host_A": 0.55, "guest_Bader_charge_e": -1.09, "segregation_energy_eV": -0.5}}, {"form": "on a site of Ni, whose atom it has pushed into a hole, 2.7 Å from the plane", "such_places_per_nm2": 12.05, "r²SCAN": {"site_without_the_guest": {"neighbours": "6 Si at a mean 2.33 Å and 5 Ni at a mean 2.80 Å", "Voronoi_volume_A3": 11.6}, "guest_to_the_pushed_atom_A": 2.11, "guest_off_that_site_A": 0.58, "guest_to_neighbours_A": {"Si": [2.03, 2.04, 2.13, 2.13], "Ni": [2.11, 2.13]}, "guest_Voronoi_volume_A3": 9.9, "largest_move_of_the_host_but_for_the_pushed_atom_A": 0.31, "guest_Bader_charge_e": -1.63, "segregation_energy_eV": -0.34}}, {"form": "interstitial, 1.1 Å from the plane", "such_places_per_nm2": 12.05, "r²SCAN": {"nearest_site_of_the_clean_cell_A": 1.58, "guest_to_neighbours_A": {"Ni": [1.93, 1.95, 1.96], "Si": [1.99, 2.1, 2.17]}, "guest_Voronoi_volume_A3": 8.7, "largest_move_of_the_host_A": 0.43, "guest_Bader_charge_e": -1.11, "segregation_energy_eV": -0.32}}, {"form": "interstitial, 2.0 Å from the plane", "such_places_per_nm2": 12.05, "r²SCAN": {"nearest_site_of_the_clean_cell_A": 1.88, "guest_to_neighbours_A": {"Si": [2.07, 2.08, 2.19, 2.24], "Ni": [2.13, 2.14, 2.14, 2.29, 2.36, 2.45]}, "guest_Voronoi_volume_A3": 8.0, "largest_move_of_the_host_A": 0.28, "guest_Bader_charge_e": -1.04, "segregation_energy_eV": -0.27}}, {"form": "interstitial, 1.0 Å from the plane", "such_places_per_nm2": 12.05, "r²SCAN": {"nearest_site_of_the_clean_cell_A": 1.88, "guest_to_neighbours_A": {"Si": [2.09, 2.11, 2.15, 2.19], "Ni": [2.13, 2.18, 2.2, 2.24, 2.31, 2.41]}, "guest_Voronoi_volume_A3": 7.9, "largest_move_of_the_host_A": 0.25, "guest_Bader_charge_e": -1.03, "segregation_energy_eV": -0.21}}, {"form": "interstitial, 3.8 Å from the plane", "such_places_per_nm2": 12.05, "r²SCAN": {"nearest_site_of_the_clean_cell_A": 1.84, "guest_to_neighbours_A": {"Si": [2.1, 2.12, 2.13, 2.19], "Ni": [2.12, 2.19, 2.23, 2.27, 2.33, 2.37]}, "guest_Voronoi_volume_A3": 8.0, "largest_move_of_the_host_A": 0.35, "guest_Bader_charge_e": -1.0, "segregation_energy_eV": -0.13}}], "lowest_form": {"segregation_energy_eV": {"r²SCAN": -0.5, "PBEsol": -0.37, "RPBE": -0.45}, "agreement": "The methods agree on the sign. In r²SCAN, PBEsol and RPBE the boundary binds the guest. They span 0.13 eV, or 26% of the largest."}, "cohesion": {"method": "The cell is parted at the weakest cut that was found for the clean boundary (others may be as weak) by 13 Å of vacuum, with a dipole correction, and relaxed. The change in the work of separation is the guest's energy on the faces less that in its lowest form at the boundary (Rice and Wang's measure), so a positive one strengthens it and a negative one embrittles it. This is ideal brittle parting, with no plasticity, and it matters only as far as the guest gathers there. r²SCAN relaxed 3 of the potential's forms on the faces.", "lab_check": "Too few measurements could be compared to pass or fail our changes to cohesion in conducting compounds. r²SCAN had the right sign for 0 of 2 guests that mechanical tests find to strengthen NiAl's boundaries, or for 2 of 2 with the guest left where the cut finds it. No other compound was checked.", "with_the_guest_in_its_lowest_form_on_or_just_under_either_face": {"form": "added, 0.8 Å beneath the outermost plane of a face that ends in Si, though open to the vacuum, near a site of Si, whose atom it has pushed out", "r²SCAN": {"site_without_the_guest": {"neighbours": "4 Ni at a mean 2.29 Å and 1 Si at a mean 2.49 Å"}, "guest_to_the_pushed_atom_A": 3.26, "guest_off_that_site_A": 0.76, "guest_to_neighbours_A": {"Ni": [2.02, 2.03, 2.05, 2.06], "Si": [2.11, 2.56]}, "largest_move_of_the_host_but_for_the_pushed_atom_A": 0.22, "guest_Bader_charge_e": -0.34, "change_in_work_function_eV": -0.09, "segregation_energy_eV": -1.69}, "change_in_work_of_separation_eV_per_guest": {"r²SCAN": -1.19, "PBEsol": -1.18, "RPBE": -1.0}, "at_this_coverage": {"r²SCAN": {"J_m2": -0.29, "percent_of_the_clean_work": -9.1}}, "agreement": "The methods agree on the sign. In r²SCAN, PBEsol and RPBE it lowers the work of separation of the boundary. They span 0.19 eV, or 16% of the largest."}, "with_the_guest_left_where_that_cut_finds_it": {"form": "added, in the outermost plane of a face that ends in Si", "r²SCAN": {"guest_to_neighbours_A": {"Si": [1.97, 2.02], "Ni": [2.05, 2.23, 2.28, 2.28]}, "largest_move_of_the_host_A": 0.29, "guest_Bader_charge_e": -1.1, "change_in_work_function_eV": 0.05, "segregation_energy_eV": -1.44}, "change_in_work_of_separation_eV_per_guest": {"r²SCAN": -0.94, "PBEsol": -0.98, "RPBE": -0.77}, "at_this_coverage": {"r²SCAN": {"J_m2": -0.23, "percent_of_the_clean_work": -7.2}}, "agreement": "The methods agree on the sign. In r²SCAN, PBEsol and RPBE it lowers the work of this parting, which isn't the easiest. They span 0.21 eV, or 21% of the largest."}}, "structure": {"about": "The lowest form at the boundary, relaxed in r²SCAN, in Å, from the guest outwards. The boundary is normal to z.", "cell": [[5.111, 6.496, 0.0], [-5.111, 6.496, 0.0], [0.0, 0.0, 28.746]], "atoms": "B 0.00 0.00 0.00; Ni 0.10 0.13 -1.90; Si -1.81 0.08 0.83; Ni 0.05 1.32 1.50; Si 0.97 -1.74 -0.49; Ni 0.00 -1.29 1.63; Si 1.55 1.48 -0.40; Ni -2.42 -0.34 -1.31; Ni 2.63 -0.40 -1.43; Si 1.72 -0.03 2.52; Si -0.99 -1.82 -2.41; Ni 0.06 2.90 -1.45; Si -1.61 1.58 -2.41; Si -0.96 -3.20 0.61; Si -0.93 3.24 0.57; Ni 2.56 -1.89 1.34; Ni -2.63 -1.93 1.40; Si 3.56 0.04 0.56; Ni 2.60 1.92 1.69; Ni -2.53 1.98 1.76; Si -3.38 1.61 -0.42; Ni 0.03 -3.65 -1.37; Si 1.76 0.06 -3.49; Si -0.92 1.63 3.53; Si -1.60 -1.64 3.44; Ni -2.53 -3.05 -1.20; Si 0.92 -3.21 2.49; Si 0.92 3.22 2.53; Ni 0.06 -0.33 4.22; Ni 2.64 -3.01 -1.44; Si -3.54 0.01 2.55; Ni 0.02 1.36 -4.15; Si 3.47 1.58 -2.33; Ni 0.09 -1.30 -4.40; Si 1.06 -3.22 -3.35; Si -3.44 0.00 -3.32; Si 1.07 3.29 -3.38; Si 0.93 4.84 -0.42; Si 3.50 -1.66 3.45; Ni -2.51 0.24 4.61; Ni -2.45 -1.91 -4.24; Ni 0.06 -5.11 1.33; Ni 2.70 -1.91 -4.13; Ni 2.63 0.24 4.60; Ni -0.03 5.15 1.69; Si -0.79 4.85 -2.38; Ni -0.02 -3.01 4.59; Ni -2.53 1.91 -4.49; Si -1.58 -0.01 -5.27; Ni 2.61 1.93 -4.50; Si 0.96 1.56 5.36; Ni 2.55 2.92 4.23; Ni -2.60 2.92 4.25; Ni -0.02 3.50 4.61; Si 1.65 -1.70 5.35; Si -0.90 -4.89 3.43; Si -0.82 -3.25 -5.24; Si -0.85 3.23 -5.26; Si -0.88 -0.08 6.31; Si 3.58 -0.01 -5.27; Ni 0.07 -6.23 -1.39; Si 0.98 1.62 -6.22; Ni 0.03 -5.14 -4.09; Si -3.45 -1.71 5.36; Si 1.69 -1.64 -6.19; Ni 0.13 5.18 -4.49; Ni 0.03 -0.33 -6.99; Si -1.63 3.17 6.33; Si -1.62 -3.33 6.32; Si -3.42 -1.63 -6.28; Si 0.93 -4.95 5.37; Ni 0.06 -2.03 7.10; Ni 0.05 6.15 4.26; Si 4.23 -0.08 6.34; Ni 2.54 1.22 7.10; Ni -2.57 1.22 7.10; Ni -0.01 1.80 7.43; Ni -2.54 0.26 -7.36; Ni 2.58 0.24 -7.35; Ni 0.11 -3.00 -7.34; Si 0.97 -4.89 -6.20; Ni -2.46 2.91 -6.99; Ni -2.48 -1.44 7.43; Ni 2.61 -1.44 7.43; Ni 2.67 2.92 -7.00; Ni 0.09 3.49 -7.36; Si 0.93 -0.14 8.23; Si -0.86 1.55 -8.11; Ni 0.07 4.46 7.10; Si -1.57 -1.69 -8.11; Ni -0.01 -4.69 7.44; Si 1.68 3.11 8.22; Si 3.52 -1.70 -8.11; Si 1.68 -3.39 8.23; Si 0.96 -0.08 -9.07; Si -4.17 -0.15 8.22; Ni 0.02 6.16 -7.01; Si -0.90 -1.78 9.17; Si -1.59 1.46 9.17; Si -0.86 -4.94 -8.11; Si 1.70 3.17 -9.07; Si 1.69 -3.33 -9.07; Si 3.52 1.47 9.18; Si -4.14 -0.08 -9.09; Ni 0.01 -2.03 -9.85; Ni -2.46 1.22 -9.85; Ni 2.55 -0.46 9.93; Ni -2.56 -0.46 9.93; Ni 2.65 1.22 -9.85; Ni 0.07 2.78 9.93; Ni -0.02 0.09 10.33; Ni 0.09 1.81 -10.18; Si -0.90 4.71 9.17; Ni 2.57 -1.44 -10.18; Ni -2.54 -1.44 -10.19; Ni 0.07 -3.71 9.94; Ni 0.01 4.46 -9.85; Si -0.86 -0.14 -10.98; Ni -2.46 -3.16 10.32; Ni -2.46 3.33 10.32; Ni 0.09 -4.69 -10.19; Si 1.03 -1.83 11.04; Si 1.61 1.41 11.04; Si -1.60 3.11 -10.97; Si -1.60 -3.39 -10.98; Si -3.50 1.41 11.04; Si 4.25 -0.14 -10.97; Si 1.03 4.66 11.04; Si 0.98 -1.78 -11.93; Si 1.67 1.47 -11.92; Ni -0.02 -6.41 10.32; Si -1.64 -0.12 12.05; Si -0.84 3.13 12.05; Si -3.44 1.47 -11.93; Si -0.84 -3.36 12.05; Si 3.47 -0.12 12.05; Si 0.98 4.71 -11.93; Ni -2.47 -0.46 -12.69; Ni 2.64 -0.46 -12.69; Ni 0.01 2.78 -12.68; Ni 0.04 1.21 13.00; Ni 0.04 -1.39 13.00; Ni 0.10 0.09 -13.08; Ni 0.00 -3.71 -12.69; Ni -2.52 1.85 13.00; Ni 2.59 1.85 13.00; Ni -2.52 -2.04 13.00; Ni 2.59 -2.04 13.00; Ni 2.54 -3.16 -13.07; Ni -2.57 -3.16 -13.08; Si -0.95 -1.83 -13.79; Si -1.53 1.41 -13.79; Ni 0.04 5.10 13.00; Ni -5.01 0.09 -13.07; Ni 0.04 -5.29 13.00; Si 1.72 -0.12 13.95; Si 3.58 1.41 -13.79; Si 0.92 3.13 13.95; Si -3.39 -0.12 13.95; Si 0.92 -3.36 13.95; Si -0.95 4.66 -13.79"}, "run_times": ["relaxations with the learned potential PET-MAD, which propose the guest's sites, 4 runs (96 to 160 atoms): 179 to 307 s each on 16 vCPUs (AMD EPYC).", "r²SCAN relaxation, 19 runs (96 to 161 atoms): 98 to 780 s each on 8 vCPUs (AMD EPYC, Intel Xeon).", "r²SCAN single point, with a search for lower electronic states, in the DFT code, 3 runs (96 to 97 atoms): 336 to 498 s each on 8 vCPUs (AMD EPYC).", "PBEsol stresses of the perfect crystal, for its lattice, in the DFT code (8 atoms): 54 s on 16 vCPUs (AMD EPYC).", "PBEsol single point, with a search for lower electronic states, in the DFT code, 2 runs (96 to 97 atoms): 165 to 180 s each on 8 vCPUs (AMD EPYC).", "RPBE stresses of the perfect crystal, for its lattice, in the DFT code (8 atoms): 49 s on 16 vCPUs (AMD EPYC).", "RPBE single point, with a search for lower electronic states, in the DFT code, 2 runs (96 to 97 atoms): 156 to 261 s each on 8 vCPUs (AMD EPYC).", "r²SCAN single point, with a search for lower electronic states, in the DFT code, 7 runs (160 to 161 atoms): 38 to 71 s each on one H200.", "r²SCAN single point, with a search for lower electronic states, in the DFT code, 2 runs (161 atoms): 892 to 948 s each on 16 vCPUs (AMD EPYC).", "PBEsol single point, with a search for lower electronic states, in the DFT code (161 atoms): 444 s on 16 vCPUs (Intel Xeon).", "PBEsol single point, with a search for lower electronic states, in the DFT code, 3 runs (160 to 161 atoms): 21 to 27 s each on one H200.", "RPBE single point, with a search for lower electronic states, in the DFT code (161 atoms): 464 s on 16 vCPUs (AMD EPYC).", "RPBE single point, with a search for lower electronic states, in the DFT code, 3 runs (160 to 161 atoms): 23 to 34 s each on one H200.", "r²SCAN relaxation, 3 runs (160 to 161 atoms): 13 to 15 s each on one H200.", "r²SCAN relaxation, 3 runs (160 to 161 atoms): 13 to 16 s each on one H100.", "r²SCAN single point, with a search for lower electronic states, in the DFT code (161 atoms): 79 s on one H100.", "PBEsol single point, with a search for lower electronic states, in the DFT code (161 atoms): 30 s on one H100.", "RPBE single point, with a search for lower electronic states, in the DFT code (161 atoms): 33 s on one H100."]}